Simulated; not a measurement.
{"formula": "Mg4Ir2GeSi", "space_group": "P-6m2", "property": "relaxed structure and formation energy", "method": {"name": "r²SCAN", "program": "our DFT code", "known_error": "On alloys and other crystals with few anions or none in our tests, it missed measured formation enthalpies by 0.05 eV per atom and volumes by 1.5% on average. Its competing phases and elements may have used any of our builds. Put on one zero, their energies agreed within 0.13 meV per atom in nine of ten, but about one magnetic run in fifty ended in another state."}, "notes": ["A learned potential took the relaxation's first steps, and DFT finished it. No distortion of lower symmetry was looked for, except any that an order of spins or orbitals brings, so the crystal may be unstable against one.", "The values with spin–orbit coupling rest on a further run, with no atom moved. All the others leave it out. In our tests on six compounds, our DFT code and VASP differed by 0.01 eV per atom on average in the coupling's effect on the formation energy.", "The hull is built from a list of measured and predicted phases of these elements, in the same method. Most of those were relaxed by a learned potential and then loosely by DFT, which in a few left the potential's cell as it was.", "In our tests the cohesive energies of 22 transition metals missed by 0.4 eV per atom on average, and a compound carries its elements' errors in proportion.", "The states at the Fermi level are averaged over about 0.1 eV.", "A label such as Mg1 counts that element's sites, in the structure's order.", "Our list of phases has no other structure of this formula, so none was compared."], "values": {"formation_energy_eV_per_atom": -0.579, "energy_above_hull_meV_per_atom": 5, "cohesive_energy_eV_per_atom": 4.28, "band_gap_eV": 0.0, "states_at_fermi_level_per_eV_per_atom": 0.22, "unenhanced_sommerfeld_coefficient_mJ_per_K2_per_mol_of_atoms": 0.51, "density_g_per_cm3": 7.14, "volume_Å3_per_atom": 16.94, "magnetic_order": "none", "formation_energy_with_spin_orbit_eV_per_atom": -0.568, "band_gap_with_spin_orbit_eV": 0.0, "states_at_fermi_level_with_spin_orbit_per_eV_per_atom": 0.24, "dimensions_of_bonding": 3, "is_polar": false, "nearest_neighbours_Å": {"Ir–Ge": 2.44, "Ir–Si": 2.44, "Mg–Ir": 2.84, "Mg–Mg": 2.84}, "neighbours": {"Mg1": "4 Ir (3 at 2.84 and 1 at 2.94 Å), 3 Si at 2.84 Å and 4 Mg (3 at 2.84 and 1 at 2.91 Å)", "Mg2": "4 Mg (3 at 2.84 and 1 at 2.96 Å), 4 Ir (3 at 2.85 and 1 at 2.91 Å) and 3 Ge at 2.85 Å", "Ir1": "3 Ge at 2.44 Å and 8 Mg (6 at 2.85 and 2 at 2.94 Å)", "Ir2": "3 Si at 2.44 Å and 8 Mg (6 at 2.84 and 2 at 2.91 Å)", "Ge": "3 Ir at 2.44 Å and 6 Mg at 2.85 Å", "Si": "3 Ir at 2.44 Å and 6 Mg at 2.84 Å"}, "lowest_mixture_of_other_formulas": [{"formula": "Mg2IrGe", "space_group": "P6_3/mmc", "share_of_atoms": 0.5, "formation_energy_eV_per_atom": -0.527, "structure_is_from": "OQMD"}, {"formula": "Mg2IrSi", "space_group": "P6_3/mmc", "share_of_atoms": 0.5, "formation_energy_eV_per_atom": -0.642, "structure_is_from": "OQMD"}], "energy_above_that_mixture_meV_per_atom": 5}, "structure": {"cell": {"a": 4.219, "c": 8.79}, "sites": [["Mg", "2g", 0, 0, 0.3346], ["Mg", "2h", "1/3", "2/3", 0.1685], ["Ir", "1a", 0, 0, 0], ["Ir", "1d", "1/3", "2/3", 0.5], ["Ge", "1e", "2/3", "1/3", 0], ["Si", "1f", "2/3", "1/3", 0.5]], "relaxed_in": "r²SCAN", "before_relaxation": {"source": "a calculated one from the Open Quantum Materials Database", "space_group": "P-6m2", "cell": {"a": 4.253, "c": 8.78}, "sites": [["Mg", "2g", 0, 0, 0.3334], ["Mg", "2h", "1/3", "2/3", 0.1698], ["Ir", "1a", 0, 0, 0], ["Ir", "1d", "1/3", "2/3", 0.5], ["Ge", "1e", "2/3", "1/3", 0], ["Si", "1f", "2/3", "1/3", 0.5]]}}, "notes_on_the_results": {"notes": ["The formation energy is relative to hcp Mg, fcc Ir, diamond Ge and diamond Si.", "The relaxed crystal is itself among the listed phases, one from OQMD.", "No moments survive from a start with parallel spins."]}, "run_times": {"relaxation_and_ground_state": ["The learned potential PET-MAD, first guess at the structure, which DFT may not use (8 atoms): 14 s on 4 vCPUs (AMD EPYC).", "Our DFT code, r²SCAN single point, 4 runs (8 atoms): from 9 s (324 k-points, light settings) to 17 s (864 k-points) on 4 vCPUs (AMD EPYC), summing to 52 s.", "Our DFT code, r²SCAN relaxation (8 atoms, 405 k-points, 6 steps): 16 s on 4 vCPUs (AMD EPYC).", "Our DFT code, r²SCAN relaxation (8 atoms, 864 k-points, 5 steps): 12 s on 16 vCPUs (AMD EPYC).", "Our DFT code, r²SCAN single point with band energies (8 atoms, 500 k-points, bands at 158 k-points): 34 s on 4 vCPUs (AMD EPYC).", "Our DFT code, r²SCAN single point with density of states (8 atoms, 196 k-points, 1,568-point k-mesh for the density of states): 17 s on 4 vCPUs (AMD EPYC).", "Our DFT code, r²SCAN+SOC single point with density of states (8 atoms, 196 k-points, 1,568-point k-mesh for the density of states): 17 s on 16 vCPUs (AMD EPYC).", "Together these used 17 vCPU-minutes."]}}